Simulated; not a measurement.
{"formula": "CdTe", "space_group": "F-43m", "property": "a dopant's or impurity's charge states, levels and formation energy", "of": {"defect": "Sc on Cd's site"}, "series": ["Guests on Cd's site in CdTe (F-43m)", "Sc on Cd's site in different crystals"], "results": {"r²SCAN+rVV10": {"method": {"name": "r²SCAN+rVV10 supercell at one k-point, searched from several starting structures in PBEsol, corrected for its size, and set against HSE06's band edges, with the energies of the states that are stable or nearly so from a larger supercell of 128 atoms at four k-points", "program": "VASP 6.6.1 for the supercells and the alignment of the band edges, and our DFT code for the host's permittivities, gap in HSE06 and competing phases, with our own scripts for the search, the relaxations and the size correction", "known_error": "As it's run here, 16 levels of single donors were 0.12 eV from measured ones on average, or 39% of their mean depth. It gave no value for 4 more, which may be the harder ones. The tests of the method as it's run here weren't blind: the calculation, and our rules for which values count, were refined after results on those cases had been seen, though nothing was fitted to them. With earlier builds and no larger supercell, a blind test missed our pass mark on 20 donors, whose depths were 0.15 eV from measured ones on average (75% of the mean depth). Formation energies were checked only for 8 interstitial 3d metals in Si, and were 0.43 eV (16%) from measured ones on average, and mostly too low.", "formation_energies": "They are VASP's, all lowered by 0.02 eV, which is our DFT code's difference from it on single points at a charge of +1, each with its own elements. That is because VASP's PAW files here are lighter."}, "values": {"host_band_gap_in_HSE06_eV": 1.57, "stable_charges": [1, 0], "further_charges_may_be_stable": true, "transition_levels": [{"charges": "+1/0", "rests_on": "a hydrogen-like model with r²SCAN's band mass", "above_valence_band_eV": 1.56, "below_conduction_band_eV": 0.01, "kind": "shallow donor"}], "formation_energy_with_fermi_level_at_valence_band_top_eV": {"+1": -0.25, "0": 1.31}, "formation_energy_with_fermi_level_in_mid_gap_eV": 0.53, "growth_for_these_energies": {"favours_the_defect": "most", "chemical_potentials_from_elements_at_0_K_eV": {"Sc": -2.06, "Cd": 0.0}, "in_equilibrium_with": ["elemental Cd", "solid Sc₂Te₃ from the Materials Project"]}}, "bader_charges": {"method": "Bader's partition of r²SCAN+rVV10's density in our DFT code, on VASP's structures and spins, in units of e. They are usually much smaller than formal charges.", "by_the_cell's_charge": {"+1": {"guest": 1.7, "atom_that_it_replaces": 0.61, "nearest_neighbours": [{"element": "Te", "count": 4, "mean_charge": -0.81, "in_the_perfect_crystal": -0.61}]}}}, "second_code": {"method": "Our DFT code repeated the stable states in r²SCAN+rVV10 as single points on VASP's structures and spins, with its own PAW files and its own energies of the elements. It then searched each for a lower electronic state, with the spin free and the atoms held. The structures, the band edges, any change in a larger supercell and any hydrogen-like estimate are taken from the first calculation, so those aren't checked.", "formation_energy_from_the_elements_in_mid_gap": {"VASP_eV": -1.5, "dft_eV": -1.53, "difference_as_percent": -1.4}, "search_by_charge": {"+1": "It found no state more than 0.05 eV lower."}}}, "HSE06": {"method": {"name": "HSE06 supercell at one k-point, with the atoms relaxed from where r²SCAN+rVV10 left them after a search in PBEsol, and corrected for its size, with r²SCAN+rVV10's changes of energy in a larger supercell of 128 atoms at four k-points", "program": "Our DFT code, after the semilocal runs in VASP 6.6.1, with our own scripts for the search, the relaxations and the size correction", "known_error": "As it's run here, 19 levels of single donors were 0.10 eV from measured ones on average, or 32% of their mean depth. It gave no value for 1 more, which may be the harder ones. The tests of the method as it's run here weren't blind: the calculation, and our rules for which values count, were refined after results on those cases had been seen, though nothing was fitted to them. With an earlier build of VASP, no larger supercell and the atoms held, a blind test missed our pass mark on 20 donors, whose depths were 0.13 eV from measured ones on average (59% of the mean depth)."}, "values": {"host_band_gap_eV": 1.57, "stable_charges": [1, 0], "further_charges_may_be_stable": true, "transition_levels": [{"charges": "+1/0", "rests_on": "a hydrogen-like model with r²SCAN's band mass", "above_valence_band_eV": 1.56, "below_conduction_band_eV": 0.01, "kind": "shallow donor"}]}}, "DD-RSH-CAM": {"method": {"name": "DD-RSH-CAM supercell at one k-point, with the atoms relaxed from where r²SCAN+rVV10 left them after a search in PBEsol, and corrected for its size, with r²SCAN+rVV10's changes of energy in a larger supercell of 128 atoms at four k-points", "program": "Our DFT code, after the semilocal runs in VASP 6.6.1, with our own scripts for the search, the relaxations and the size correction", "known_error": "As it's run here, 20 levels of single donors were 0.15 eV from measured ones on average, or 50% of their mean depth, and mostly too deep. The tests of the method as it's run here weren't blind: the calculation, and our rules for which values count, were refined after results on those cases had been seen, though nothing was fitted to them. With an earlier build of VASP, no larger supercell and the atoms held, a blind test missed our pass mark on 17 donors, whose depths were 0.19 eV from measured ones on average (79% of the mean depth)."}, "values": {"host_band_gap_eV": 1.96, "stable_charges": [1, 0], "further_charges_may_be_stable": true, "transition_levels": [{"charges": "+1/0", "rests_on": "a hydrogen-like model with r²SCAN's band mass", "above_valence_band_eV": 1.95, "below_conduction_band_eV": 0.01, "kind": "shallow donor"}]}}}, "agreement": "The functionals r²SCAN+rVV10, HSE06 and DD-RSH-CAM agree that this defect can turn positive (a donor level), and that it is stable at a charge of +1 and 0. A level counts here however deep it is, and needn't dope the crystal. Further charges may be stable in each. The one level that can be compared is (+1/0): r²SCAN+rVV10, HSE06 and DD-RSH-CAM make it shallow by the same hydrogen-like model, and differ by under 1% of the gap. These results aren't independent: the hybrids start from r²SCAN+rVV10's structures and spins, or from each other's, and try no other charge, and r²SCAN+rVV10 takes HSE06's band edges.", "formation_energy_from_the_elements_in_mid_gap": {"about": "The guest comes from its element at 0 K, and any atom that it replaces returns to its own, so no compound limits their chemical potentials. The Fermi level is in the middle of HSE06's gap, and each method has its own lowest charge there. The elements have r²SCAN's structures and magnetic orders in each method, but for weak moments and moves worth under 0.05 eV, and any change that r²SCAN found in a larger supercell is added in each. Unless it's noted otherwise, the r²SCAN and rev-vdW-DF2 values are VASP's, shifted by our DFT code's difference from it on single points in r²SCAN. The HSE06 value comes from the same code and supercells as its levels, with no dispersion forces. The rev-vdW-DF2 value comes from single points in VASP on r²SCAN's structures and spins, at each charge within 0.5 eV of the lowest in r²SCAN. HSE06's and rev-vdW-DF2's formation energies haven't been checked against measurements. HSE06's value rests on elemental Sc, and a hybrid is poorly suited to a metal with partly filled d bands.", "r²SCAN+rVV10": {"program": "VASP, shifted towards our DFT code", "charge": 1, "energy_eV": -1.53}, "HSE06": {"program": "our DFT code", "charge": 1, "energy_eV": -1.47, "by_charge_with_fermi_level_at_valence_band_top_eV": {"+1": -2.26}}, "rev-vdW-DF2": {"program": "VASP, shifted towards our DFT code", "charge": 1, "energy_eV": -1.35}, "agreement": {"on_the_sign": "they agree", "spread_eV": 0.18, "spread_as_percent_of_the_mean_size": 12}}, "explaining_quantities": {"about": "These are for the first supercell, and the charges that came out stable, except those whose energy is only an estimate. Each functional relaxes from the last one's structure, and stops once it's predicted to gain under 8 meV more (16 in r²SCAN, after its first step), so distances may be a few hundredths of an Å off its own minimum, or still the last one's. One k-point can split bonds that should be equal, by as much as 6% for a soft centre in a narrow gap, and so a splitting of that size doesn't show a real distortion. A guest's move off its site may be false too. Orbitals are Kohn–Sham ones at the supercell's one k-point, which misses the band edges, and count from that functional's own valence-band top with no correction for the cell's charge, so they aren't transition levels. The nearest atoms needn't all be bonded.", "host_band_edges_on_r²SCAN+rVV10's_structure_with_the_mean_potentials_aligned": {"r²SCAN+rVV10": {"valence_band_top_eV": 0.0, "conduction_band_bottom_eV": 1.17}, "HSE06": {"valence_band_top_eV": -0.25, "conduction_band_bottom_eV": 1.32}}, "host_static_permittivity_in_r²SCAN_principal_values": [10.4, 10.4, 10.4], "r²SCAN+rVV10": {"moments_and_shares": "within VASP's atomic spheres", "nearest_atoms_of_the_replaced_atom_Å": {"Te": [2.81, 2.82, 2.83, 2.83]}, "by_charge": {"+1": {"no_atom_moved_in_this_functional": true, "nearest_atoms_Å": {"Te": [2.8, 2.8, 2.81, 2.81]}, "guest_off_its_site_Å": 0.08, "largest_move_of_a_host_atom_Å": 0.07, "the_cell's_moment_μB": 0, "highest_filled_orbital": {"eV": -0.14, "percent_on_the_guest": 2}, "lowest_empty_orbital": {"eV": 1.73, "percent_on_the_guest": 82}}}}, "HSE06": {"moments_and_shares": "Hirshfeld's and Voronoi's, in our DFT code", "nearest_atoms_of_the_replaced_atom_Å": {"Te": [2.81, 2.82, 2.83, 2.83]}, "by_charge": {"+1": {"no_atom_moved_in_this_functional": true, "nearest_atoms_Å": {"Te": [2.8, 2.8, 2.81, 2.81]}, "guest_off_its_site_Å": 0.08, "largest_move_of_a_host_atom_Å": 0.07, "the_cell's_moment_μB": 0, "highest_filled_orbital": {"eV": -0.18, "percent_on_the_guest": 1}, "lowest_empty_orbital": {"eV": 2.31, "percent_on_the_guest": 60}}}}, "DD-RSH-CAM": {"moments_and_shares": "Hirshfeld's and Voronoi's, in our DFT code", "nearest_atoms_of_the_replaced_atom_Å": {"Te": [2.81, 2.82, 2.83, 2.83]}, "by_charge": {"+1": {"nearest_atoms_Å": {"Te": [2.78, 2.78, 2.78, 2.79]}, "guest_off_its_site_Å": 0.07, "largest_move_of_a_host_atom_Å": 0.08, "the_cell's_moment_μB": 0, "highest_filled_orbital": {"eV": -0.19, "percent_on_the_guest": 1}, "lowest_empty_orbital": {"eV": 2.78, "percent_on_the_guest": 39}}}}}, "structure": {"host": {"relaxed_in": "r²SCAN+rVV10", "relaxed_by": "our DFT code", "cell": {"a": 6.517}, "sites": [["Cd", "4a", 0, 0, 0], ["Te", "4c", 0.25, 0.25, 0.25]], "starting_structure": "a measured one from the Crystallography Open Database"}, "defect_in_r²SCAN+rVV10": {"supercell_vectors_Å": [[9.775, 0.0, -9.775], [0.0, 9.775, -9.775], [9.775, 9.775, 0.0]], "the_16_nearest_atoms_from_the_guest_by_charge_Å": {"+1": [["Te", 1.59, 1.67, 1.59], ["Te", -1.59, 1.68, -1.59], ["Te", -1.64, -1.57, 1.66], ["Te", 1.66, -1.56, -1.63], ["Cd", -3.28, -3.21, -0.02], ["Cd", 0.0, -3.22, -3.28], ["Cd", 3.3, -3.2, 0.05], ["Cd", 0.04, -3.21, 3.31], ["Cd", -3.27, 0.05, -3.27], ["Cd", 3.28, 0.07, 3.29], ["Cd", -3.29, 0.12, 3.3], ["Cd", 3.31, 0.12, -3.28], ["Cd", 0.05, 3.36, -3.27], ["Cd", -3.27, 3.36, 0.04], ["Cd", -0.03, 3.35, 3.28], ["Cd", 3.28, 3.36, -0.02]]}}}, "notes": {"on all the methods": ["Charges from +1 to −3 were calculated, in a supercell of 54 atoms whose images lie 13.8 Å apart. There, at one mean-value k-point, away from Γ, VASP relaxed 27 defect structures with PBEsol, and then, with r²SCAN+rVV10, the best at each charge that the defect held. A relaxation stops, often at its first step in the second functional, once it is predicted to gain under 4 meV more in the first or 8 meV in the second (16 after its first step), and that gain is counted. One that runs out of steps may have up to 50 meV left. The size correction (after Kumagai and Oba) uses a static permittivity of 10.4. Of the structures in PBEsol, 8 began from random distortions, at charges of +1 and 0. Where PBEsol left other forms near the best there, the lowest few were relaxed in r²SCAN+rVV10 too. That stage found no clearly lower state that is counted.", "Only the nearest neighbours are listed, so longer bonds may be left out.", "Every value leaves out spin–orbit coupling, which in r²SCAN+rVV10 narrows the host's gap by 0.26 eV (22%).", "The host was relaxed with its symmetry kept. On a coarser k-mesh that both codes took, VASP's gap with the supercell's PAW files differs from our DFT code's in HSE06 by −0.092 eV (−5.8%), and in DD-RSH-CAM by −0.060 eV (−3.1%). The conduction-band bottom is set by our DFT code's gap, so depths below it from VASP's cells would change by as much against VASP's own.", "DD-RSH-CAM's share of exact exchange comes from the electronic permittivity in r²SCAN, and wasn't made self-consistent. Fitted to the screening in the random-phase approximation on r²SCAN's bands, its inverse range is 1.14 Å⁻¹.", "The search can still miss a lower structure. In 91 settled defects of a random sample, twelve further random starting structures at each charge that they held lowered the least energy at some Fermi level by over 0.1 eV in 11, in r²SCAN's first supercell. The median of those falls was 0.4 eV (17% of the gap), and the largest 1.9 eV. Counting unstable charges too, 27 of 424 states fell by over 0.1 eV. This record's values include no such further random structures.", "To scale any error here, 0.1 eV is 6.3% of this crystal's gap in HSE06. The tests and other runs of ours that the methods' notes cite mostly used earlier builds of the programs."], "on r²SCAN+rVV10": ["Aligned by the mean electrostatic potential, HSE06's valence-band top lies 0.25 eV below r²SCAN+rVV10's, and its conduction-band bottom 0.15 eV above r²SCAN+rVV10's, whose gap is 1.17 eV with the supercell's settings. Unless it is said below, a deep level stays put while those edges move, so its depth changes by that edge's shift.", "With r²SCAN+rVV10, VASP also relaxed the states that are stable or nearly so in a larger supercell, of 128 atoms whose images lie 18.4 Å apart, and corrected them likewise. That changed their energies by +0.01 eV at +1. In that cell they and the perfect crystal were last relaxed with four k-points in place of one, which by itself changed their energies by up to 0.01 eV. The results include those changes, while the structures are the first cell's. Any other charge takes the change of the nearest one that was repeated. Counting from the valence-band top, the first cell alone gave (+1/0) shallow, about 0.013 eV from the conduction-band bottom by a hydrogen-like model.", "The level (+1/0) is shallow: no deeper state of its electron was found by a search that began in PBEsol, and a hydrogen-like model with a calculated band mass of 0.11 free-electron masses binds it by roughly 0.013 eV.", "At a charge of +1, it has 4 Te at 2.80 Å, where Cd had 4 Te at 2.82 Å.", "Where Sc has a partly filled d or f shell, its levels are less sure, since r²SCAN misplaces such a shell. At a charge of −1 the extra electrons spread widely from each of the search's usual starting structures that settled in PBEsol, whose conduction band lies too low. So four distorted starting structures were relaxed again at a k-point where that band lies 0.73 eV higher. None gave a settled structure with those electrons localised in the gap. A DX centre isn't ruled out.", "With the Fermi level at the valence-band top, the formation energy is 4.49 eV at a charge of −1. By these runs that charge is never stable, and in a larger cell the defect may not keep it.", "With the Fermi level less than 0.25 eV above the valence-band top its energy is below zero, so it would form until it had pushed the Fermi level back.", "The chemical potentials rest on energies at 0 K in r²SCAN+rVV10, by our DFT code, of the elements, the host and any competing phases, each relaxed within its symmetry and searched for lower magnetic states in small cells. Those phases were picked from lists of known and predicted crystals by earlier calculations and learned potentials' estimates, so one may have been missed. Unmeasured cells that seem to be only the host with a little of the guest weren't counted."], "on HSE06": ["Our DFT code then relaxed the perfect cell and three of the defect's structures in HSE06, on the same lattice but without dispersion forces. The perfect cell's atoms hardly moved. The valence-band top is the perfect cell's highest level, moved by HSE06's step from its k-point to the true top, and the gap of 1.6 eV is HSE06's by our DFT code.", "At each structure's end our DFT code searched for a lower electronic state, with the net spin free. The atoms were held in that search, so it can miss a state that is lower only once they have moved. At a charge of −1 it found a state 0.32 eV lower, with a net moment of 2.0 μB, which isn't counted, since a carrier is in a band or a wide orbital there, which gains too much by exchange with itself in so small a cell.", "With r²SCAN+rVV10, VASP also relaxed the states that are stable or nearly so in a larger supercell, of 128 atoms whose images lie 18.4 Å apart, and corrected them likewise. That changed their energies by +0.01 eV at +1. In that cell they and the perfect crystal were last relaxed with four k-points in place of one, which by itself changed their energies by up to 0.01 eV. HSE06 wasn't run in that cell, and its energies at those charges are given the same changes. Any other charge takes the change of the nearest one that was repeated.", "As the Fermi level rises through the gap, the defect's charge goes from +1 to 0. (+1/0) is shallow: no deeper state of its electron was found, and a hydrogen-like model with a calculated band mass of 0.11 free-electron masses binds it by roughly 0.013 eV. No negative state was found to be stable in the gap.", "Counting from the valence-band top, the study from r²SCAN+rVV10's energies, in the same gap, has (+1/0) shallow, about 0.013 eV from the conduction-band bottom by a hydrogen-like model.", "At a charge of +1, it has 4 Te at 2.80 Å, where Cd had 4 Te at 2.82 Å.", "The defect's own relaxation in HSE06 gained 0.00 eV at +1, 0.00 eV at 0 and 0.01 eV at −1.", "Where Sc has a partly filled d or f shell, its levels are less sure, since its starting structures and spins come from semilocal functionals, and a hybrid too can misplace such a shell. At a charge of −1 the extra electrons spread widely from each of the search's usual starting structures that settled in PBEsol, whose conduction band lies too low. So four distorted starting structures were relaxed again at a k-point where that band lies 0.73 eV higher. None gave a settled structure with those electrons localised in the gap. A DX centre isn't ruled out.", "A shallow level's depth isn't the hybrid's own, since the model takes the mass and permittivity that the study in r²SCAN used."], "on DD-RSH-CAM": ["Our DFT code then relaxed the perfect cell and three of the defect's structures in DD-RSH-CAM, on the same lattice but without dispersion forces. The perfect cell's atoms hardly moved. The valence-band top is the perfect cell's highest level, moved by DD-RSH-CAM's step from its k-point to the true top, and the gap of 2.0 eV is DD-RSH-CAM's by our DFT code. DD-RSH-CAM's share of exact exchange falls from 100% at short range to 13% at long range, which is the inverse of the crystal's electronic permittivity, and is half way between at 0.4 Å.", "At each structure's end our DFT code searched for a lower electronic state, with the net spin free. The atoms were held in that search, so it can miss a state that is lower only once they have moved. At a charge of −1 it found a state 0.35 eV lower, with a net moment of 2.0 μB, which isn't counted, since a carrier is in a band or a wide orbital there, which gains too much by exchange with itself in so small a cell.", "With r²SCAN+rVV10, VASP also relaxed the states that are stable or nearly so in a larger supercell, of 128 atoms whose images lie 18.4 Å apart, and corrected them likewise. That changed their energies by +0.01 eV at +1. In that cell they and the perfect crystal were last relaxed with four k-points in place of one, which by itself changed their energies by up to 0.01 eV. DD-RSH-CAM wasn't run in that cell, and its energies at those charges are given the same changes. Any other charge takes the change of the nearest one that was repeated.", "As the Fermi level rises through the gap, the defect's charge goes from +1 to 0. (+1/0) is shallow: no deeper state of its electron was found, and a hydrogen-like model with a calculated band mass of 0.11 free-electron masses binds it by roughly 0.013 eV. No negative state was found to be stable in the gap.", "Counting from the valence-band top, the study from r²SCAN+rVV10's energies, in HSE06's gap of 1.6 eV, has (+1/0) shallow, about 0.013 eV from the conduction-band bottom by a hydrogen-like model.", "At a charge of +1, it has 4 Te at 2.78 Å, where Cd had 4 Te at 2.82 Å.", "The defect's own relaxation in DD-RSH-CAM gained 0.00 eV at +1, 0.00 eV at 0 and 0.01 eV at −1.", "Where Sc has a partly filled d or f shell, its levels are less sure, since its starting structures and spins come from semilocal functionals, and a hybrid too can misplace such a shell. At a charge of −1 the extra electrons spread widely from each of the search's usual starting structures that settled in PBEsol, whose conduction band lies too low. So four distorted starting structures were relaxed again at a k-point where that band lies 0.73 eV higher. None gave a settled structure with those electrons localised in the gap. A DX centre isn't ruled out.", "A shallow level's depth isn't the hybrid's own, since the model takes the mass and permittivity that the study in r²SCAN used."]}, "run_times": ["HSE06 single point, with a search for lower states, in our DFT code (54 atoms): 442 s on 8 vCPUs (AMD EPYC).", "HSE06 relaxation, with a search for lower states, in our DFT code, 4 runs (54 atoms): 151 to 5,725 s each on 8 vCPUs (AMD EPYC, Intel Xeon).", "HSE06 band edges of the host in our DFT code (2 atoms): 4 s on 16 vCPUs (AMD EPYC).", "DD-RSH-CAM single point, with a search for lower states, in our DFT code (54 atoms): 529 s on 8 vCPUs (AMD EPYC).", "DD-RSH-CAM relaxation, with a search for lower states, in our DFT code, 4 runs (54 atoms): 184 to 4,065 s each on 8 vCPUs (AMD EPYC, Intel Xeon).", "DD-RSH-CAM band edges of the host in our DFT code (2 atoms): 7 s on 16 vCPUs (AMD EPYC).", "HSE06 single point of a reference in our DFT code, 2 runs (2 atoms): 17 to 18 s each on 8 vCPUs (AMD EPYC).", "r²SCAN+rVV10 single point, with a search for lower states, in our DFT code, 2 runs (54 atoms): 55 to 150 s each on 8 vCPUs (AMD EPYC, Intel Xeon).", "r²SCAN+rVV10 single point of a reference in our DFT code, 2 runs (2 atoms): 4 to 8 s each on 8 vCPUs (AMD EPYC)."]}